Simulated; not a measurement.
{"formula": "SmCuP2", "space_group": "I4/mmm", "property": "orbital make-up of the electronic states", "method": {"name": "r²SCAN, with Löwdin's projections of the states", "program": "our DFT code", "known_error": "In our tests on 61 crystals, our DFT code and VASP agreed within 0.05 eV on a centre and 1 point on a share nine times in ten, but another choice of orbitals often changes a share by 10 to 60% of itself, and typically moves a centre by 0.1 eV, or by 0.3 for an early metal's d and 0.7 for a metal's p."}, "notes": ["Our DFT code projects the states on free atoms' orbitals, made orthogonal by Löwdin's method, and our own script averages over energy, so counts and shares are approximate.", "A shell's centre is the mean energy of the middle 80% of its filled states, over all its element's atoms, and its marks are the means around their 10% and 90% points. Its count includes its share of the bonds, so a formally empty shell has one too.", "Energies are from the Fermi level, and states are counted down to −12 eV, or −17 for Sm 5d and P 3p. A shell may have gaps between its marks, so its centre is a mean and needn't be a level. Weight in a distant band can pull a mark far out, and the centre too.", "Densities of states are of both spins, and are converged to about 5%, except beside narrow peaks and in dips. Those at the Fermi level are averaged over about 0.1 eV, so beside a steep edge they take in its tail.", "The rest of the states lies in shells that aren't named, such as most elements' outer s, or in no orbital, as between the atoms. Most metals' empty p shells aren't projected on, so their neighbours' counts and shares take in part of that weight.", "The d shell of Sm is wide enough to take in part of the neighbours' states, so its weight in the filled states and at the Fermi level can be too high.", "The remaining notes are on the crystal's structure and ground state.", "A real form can lie above another if it is made at high pressure or temperature. DFT can also misrank two forms, as r²SCAN puts rutile above anatase, and hcp Co above bcc.", "Sm is calculated as trivalent, with its 4f electrons held in the core, so their moment and levels are left out. Its PAW file is pslibrary's, regenerated with an added f projector that was set by agreement with VASP."], "values": {"filled_shells": {"Sm 5d": {"electrons_per_atom": 2.2, "centre_eV": null, "lower_mark_eV": null, "upper_mark_eV": -0.8}, "Cu 3d": {"electrons_per_atom": 9.7, "centre_eV": -3.29, "lower_mark_eV": -4.7, "upper_mark_eV": -1.7}, "P 3p": {"electrons_per_atom": 3.7, "centre_eV": -3.3, "lower_mark_eV": -6.2, "upper_mark_eV": -0.9}}, "states_at_the_fermi_level_per_eV_per_atom": 0.19, "mean_states_per_eV_per_atom_in_ranges_from_the_fermi_level": {"−1.5 to 0 eV": 0.5, "−0.3 to 0 eV": 0.21, "0 to 0.3 eV": 0.18, "0 to 1.5 eV": 0.16}, "shares_at_the_fermi_level_percent": {"P 3p": 60, "Sm 5d": 17, "Cu 3d": 14, "the rest": 9}, "states_at_the_fermi_level_per_eV_per_atom_of_its_element": {"Sm 5d": 0.13, "Cu 3d": 0.1, "P 3p": 0.23}}, "structure": {"cell": {"a": 3.766, "c": 19.848}, "sites": [["Sm", "4e", 0, 0, 0.116], ["Cu", "4d", 0, 0.5, 0.25], ["P", "4c", 0, 0.5, 0], ["P", "4e", 0, 0, 0.3232]], "relaxed_in": "r²SCAN", "starting_structure": "a calculated one from the Materials Project"}, "ground_state": {"method": "r²SCAN", "program": "our DFT code", "energy_above_hull_meV_per_atom": 37, "magnetic_order_without_4f_moments": "none"}, "notes_on_the_results": {"notes": ["Part of Sm 5d lies far down, among the s bands, which pull its lower mark down to −9.9 eV, and can pull its centre too, which comes out at −3.41 eV, so neither is given as a value.", "Within 1.5 eV of the Fermi level the density of states, per eV and atom and averaged over about 0.1 eV, is highest (0.82) at the lower end of that range. Within 1.5 eV of the Fermi level it is lowest (0.10) at +0.60 eV.", "The remaining notes are on the crystal's structure and ground state.", "The crystal lies 37 meV per atom above another structure of this formula, one built by analogy in space group Pnma."]}, "run_times": {"this_property": ["Our DFT code, r²SCAN single point with density of states (8 atoms, 10×10×10 k-mesh, 18×18×18 k-mesh for the density of states): 28 s on 16 vCPUs (AMD EPYC)."]}}